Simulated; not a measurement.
{"material": "amorphous SiO₂/largely crystalline HfO₂ with an oxide layer of 75% Zr and 25% Sn", "family": "dipole layers between amorphous silica and largely crystalline hafnia", "design": {"dopant": "Zr", "codopant": "Sn", "share": 25}, "added_cations_1e14_per_cm2": {"Sn": 1.81, "Zr": 5.44}, "method": "Learned potentials made this structure. NEP89 quenched the two films, and PET-MAD relaxed them, and then, with every mass set to 25 u, melted the middle of the stack at 5000 K, held it at 3200 K for 4.5 ps, cooled it to 1400 K in 9 ps and then to 100 K, and relaxed it. r²SCAN at 500 eV (PAW, Γ point, dipole correction) then relaxed it for up to 12 steps, towards 0.12 eV/Å. Atoms tagged 0 stayed where the potentials put them, and those tagged 2 moved as one body. The undoped stacks' and crystalline oxides' values were calculated beforehand in the DFT code, with the same PAW files. A threshold shift is the vacuum step of a blank, which is the same stack with a layer of HfO₂, less this stack's.", "check_against_measurements": "This method missed its check: for six elements, differences between mean shifts were 0.32 V off, where 0.25 was allowed and predicting no change gives 0.44. That supports a large change's direction, and not its size. The other quantities are unchecked. No measured shift was compared for Sn. No measured shift was compared for Zr.", "limits": "There is no silicon channel, gate metal or fixed charge, and the layer was put at the interface by hand. The potentials have no explicit long-range electrostatics. PET-MAD's energies favour large dipoles more than r²SCAN's do, so it probably exaggerates differences between layers. The slab's free faces can set its gap. The melt's height is fixed by an assumed volume for each oxide, which the added thickness mostly repeats.", "note": "This is one small glass. Its step scatters from glass to glass by 0.6 to 1.2 V, depending on the layer, so only the mean of many is a prediction. A state's shares are as the DFT code divides it among the atoms, and another division would give other shares.", "zero_of_the_shifts": "The blank only adds HfO₂ to HfO₂, which should shift nothing, yet its vacuum step lies 0.26 ± 0.05 V from that of the stack with no layer, for an unknown cause. So the zero of these shifts is unsure by about that much, and those from the blank were mostly more negative than the measured ones. This layer's mean shift is negative from the blank and positive from the stack with no layer, so the calculation doesn't show which way it moves a threshold.", "threshold_shift_of_all_cells_V": {"mean": -0.15, "standard_error": 0.069, "cells": 124, "mean_from_the_stack_with_no_layer": 0.107}, "r2SCAN": {"vacuum_step_hafnia_less_silica_eV": -1.925, "slab_gap_eV": 3.723, "highest_filled_state_shares": {"O": 0.95, "Si": 0.02, "Hf": 0.02, "Zr": 0.01, "Sn": 0.0}, "lowest_empty_state_shares": {"O": 0.56, "Si": 0.01, "Hf": 0.08, "Zr": 0.08, "Sn": 0.27}, "threshold_shift_V": -0.074, "largest_force_left_eV_per_angstrom": 0.353, "dopants": {"Sn": {"effective_coordination_number": 5.41, "oxygen_bond_angstrom": 2.043, "share_of_its_oxygens_on_Si": 0.09, "share_of_its_oxygens_on_Hf": 0.82}, "Zr": {"effective_coordination_number": 4.69, "oxygen_bond_angstrom": 2.045, "share_of_its_oxygens_on_Si": 0.39, "share_of_its_oxygens_on_Hf": 0.43}}, "Si_O_Si_bridges": 42, "oxygens_on_one_Si": 12, "O_O_bonds": 0}, "HSE06_on_that_structure": {"vacuum_step_hafnia_less_silica_eV": -2.073, "slab_gap_eV": 4.829}, "structure_from_the_learned_potentials": {"cell_angstrom": [10.5, 10.5, 29.0], "elements": "O O O O Si O O Si O O O Si O O Si O O Si O O O O O O O O O O Si O Si O Si O O Si O Si O O O O Si O Si O O Si O O Si Si Si O O Si O O O O O Si Si O Si Si O Si Si Si O O O O O O O O O O O Hf Hf O Hf Hf O O O O O O O O O O O O O Hf O Hf O Hf O O O Hf O O O O Hf O O O O O Hf O Hf O Hf Hf Hf Hf Hf Hf Hf Hf O O O Hf Hf O O Hf O O O Hf O Hf O Zr O O O O O O Sn Sn O Zr O O O Zr O Zr Zr O O Zr O O", "tags": "101111010100111100110011010010011000100010010101010101110000000101001001112111112221212111222121222222121211122211112212112111112122122222221112111111111111111111111111", "positions_angstrom": [[1.08, 2.148, 9.707], [8.316, 8.392, 5.524], [1.98, 1.755, 12.075], [1.314, 9.604, 12.68], [1.828, 8.611, 13.88], [10.49, 4.177, 15.292], [6.318, 6.711, 5.345], [3.865, 0.328, 14.639], [1.421, 1.264, 5.599], [6.489, 1.413, 10.169], [6.534, 1.057, 6.024], [5.37, 5.598, 6.037], [5.431, 9.333, 10.213], [3.896, 5.101, 9.815], [8.104, 9.091, 11.588], [1.746, 4.208, 11.213], [9.181, 1.003, 5.665], [1.27, 0.757, 8.896], [6.892, 9.562, 12.51], [10.228, 5.502, 18.053], [0.269, 9.429, 5.8], [5.67, 9.144, 5.832], [8.484, 7.583, 12.07], [3.671, 7.558, 9.114], [2.613, 5.385, 7.64], [7.868, 1.806, 12.955], [7.86, 4.992, 8.201], [8.038, 2.604, 7.382], [3.372, 4.483, 11.224], [3.978, 0.631, 5.8], [2.709, 4.539, 6.256], [9.443, 5.972, 10.318], [4.392, 8.141, 10.468], [3.137, 3.019, 6.553], [5.168, 0.045, 8.097], [8.206, 8.943, 8.424], [1.208, 9.997, 9.918], [0.126, 0.5, 6.183], [1.202, 4.577, 5.664], [2.591, 0.856, 7.969], [3.029, 9.414, 14.602], [9.595, 8.329, 7.845], [6.825, 8.054, 6.106], [3.814, 5.273, 12.591], [2.78, 1.459, 6.468], [3.915, 0.81, 10.429], [8.992, 4.563, 5.862], [9.836, 6.751, 11.689], [10.44, 6.802, 5.871], [4.085, 0.983, 13.175], [10.389, 5.257, 6.344], [1.505, 8.997, 11.162], [3.793, 6.082, 8.481], [9.349, 10.105, 11.87], [9.038, 3.536, 9.848], [3.575, 1.61, 11.788], [3.939, 5.173, 5.368], [8.042, 10.459, 7.858], [7.034, 8.044, 7.735], [0.086, 0.824, 7.795], [4.993, 6.322, 7.437], [9.786, 8.22, 6.23], [7.77, 4.099, 6.852], [8.068, 8.982, 9.988], [9.235, 4.966, 9.071], [5.327, 0.364, 9.699], [6.305, 4.276, 6.193], [5.329, 0.082, 6.474], [1.008, 2.739, 11.201], [7.97, 1.132, 6.747], [10.423, 5.112, 7.979], [3.078, 8.645, 11.266], [8.701, 10.162, 14.855], [9.978, 3.705, 20.073], [5.832, 7.307, 23.601], [9.818, 7.424, 19.938], [4.969, 0.255, 19.91], [4.759, 3.787, 19.956], [5.358, 0.03, 15.132], [2.74, 4.031, 15.99], [8.594, 2.055, 21.838], [1.874, 9.052, 23.227], [4.461, 0.303, 22.128], [0.31, 1.07, 15.093], [9.708, 3.805, 22.128], [5.785, 5.576, 19.39], [5.873, 5.55, 21.645], [4.11, 9.102, 17.926], [6.917, 4.409, 11.887], [1.984, 0.296, 19.446], [8.274, 7.301, 23.653], [3.022, 0.303, 23.652], [3.345, 5.554, 21.839], [5.279, 5.261, 14.651], [0.581, 7.305, 23.599], [1.77, 7.683, 19.247], [5.832, 3.803, 23.602], [0.624, 9.051, 21.642], [3.022, 3.803, 23.655], [1.874, 5.553, 23.227], [8.273, 0.302, 23.651], [7.126, 9.052, 23.228], [4.716, 7.204, 20.069], [1.874, 2.051, 23.227], [2.026, 2.191, 17.789], [0.622, 5.554, 21.641], [4.542, 1.999, 17.984], [0.465, 9.241, 19.431], [6.488, 7.36, 14.095], [3.345, 2.054, 21.838], [8.596, 9.052, 21.838], [8.594, 5.554, 21.837], [1.073, 5.69, 19.526], [9.725, 8.882, 17.689], [6.88, 8.514, 16.306], [1.588, 9.557, 17.183], [8.273, 3.804, 23.655], [5.872, 2.045, 21.645], [5.625, 8.864, 19.389], [0.622, 2.044, 21.643], [6.196, 6.644, 16.046], [7.783, 5.489, 19.159], [7.125, 2.051, 23.229], [8.394, 7.406, 18.316], [6.834, 9.388, 14.533], [3.202, 0.422, 17.793], [3.455, 3.86, 17.971], [0.78, 2.078, 19.505], [4.459, 3.804, 22.131], [5.798, 2.084, 19.52], [3.022, 7.302, 23.652], [5.873, 9.051, 21.645], [3.047, 1.152, 15.778], [9.711, 0.304, 22.126], [7.125, 5.553, 23.229], [3.345, 9.053, 21.838], [0.582, 3.805, 23.597], [4.46, 7.305, 22.128], [5.832, 0.304, 23.601], [0.581, 0.303, 23.599], [1.995, 3.83, 19.589], [2.682, 7.612, 17.38], [5.244, 4.811, 17.607], [9.711, 7.304, 22.126], [10.154, 2.567, 17.663], [3.264, 5.696, 14.752], [8.428, 6.385, 16.273], [0.557, 7.691, 11.149], [2.37, 7.131, 13.622], [4.159, 3.079, 11.465], [10.13, 6.045, 13.139], [7.428, 2.701, 18.722], [10.332, 9.813, 16.038], [8.907, 3.978, 18.435], [6.258, 7.118, 18.136], [1.069, 2.708, 16.047], [7.542, 8.937, 19.259], [10.103, 2.56, 11.989], [1.532, 6.542, 16.046], [5.889, 5.886, 12.719], [2.801, 5.766, 18.301], [10.202, 6.122, 15.181], [9.55, 0.967, 13.241], [9.98, 0.442, 19.975], [5.28, 7.074, 11.284], [7.735, 2.767, 11.166], [4.134, 7.017, 16.066], [0.415, 8.421, 14.749]]}, "structure_after_r2SCAN": {"cell_angstrom": [10.5, 10.5, 29.0], "elements": "O O O O Si O O Si O O O Si O O Si O O Si O O O O O O O O O O Si O Si O Si O O Si O Si O O O O Si O Si O O Si O O Si Si Si O O Si O O O O O Si Si O Si Si O Si Si Si O O O O O O O O O O O Hf Hf O Hf Hf O O O O O O O O O O O O O Hf O Hf O Hf O O O Hf O O O O Hf O O O O O Hf O Hf O Hf Hf Hf Hf Hf Hf Hf Hf O O O Hf Hf O O Hf O O O Hf O Hf O Zr O O O O O O Sn Sn O Zr O O O Zr O Zr Zr O O Zr O O", "tags": "101111010100111100110011010010011000100010010101010101110000000101001001112111112221212111222121222222121211122211112212112111112122122222221112111111111111111111111111", "positions_angstrom": [[1.087, 2.032, 9.852], [8.316, 8.392, 5.524], [2.232, 1.769, 12.18], [1.248, 9.49, 12.469], [1.87, 8.57, 13.668], [11.147, 4.402, 14.812], [6.318, 6.711, 5.345], [4.163, 0.114, 14.477], [1.421, 1.264, 5.599], [6.519, 1.412, 10.051], [6.534, 1.057, 6.024], [5.37, 5.598, 6.037], [5.526, 9.376, 10.209], [4.054, 5.037, 9.729], [8.421, 9.39, 11.468], [1.948, 4.148, 11.13], [9.181, 1.003, 5.665], [1.27, 0.757, 8.896], [7.244, 9.708, 12.514], [10.445, 5.987, 17.454], [0.269, 9.429, 5.8], [5.67, 9.144, 5.832], [9.132, 8.075, 12.06], [3.686, 7.545, 9.148], [2.613, 5.385, 7.64], [7.844, 2.174, 12.857], [7.86, 4.992, 8.201], [8.038, 2.604, 7.382], [3.55, 4.431, 11.139], [3.978, 0.631, 5.8], [2.709, 4.539, 6.256], [9.345, 6.069, 10.278], [4.495, 8.174, 10.432], [3.137, 3.019, 6.553], [5.168, 0.045, 8.097], [8.206, 8.943, 8.424], [1.286, 9.895, 9.774], [0.126, 0.5, 6.183], [1.202, 4.577, 5.664], [2.591, 0.856, 7.969], [3.07, 9.372, 14.421], [9.595, 8.329, 7.845], [6.825, 8.054, 6.106], [3.958, 5.327, 12.431], [2.78, 1.459, 6.468], [3.954, 0.856, 10.356], [8.992, 4.563, 5.862], [10.044, 6.836, 11.536], [10.44, 6.802, 5.871], [4.439, 0.79, 13.027], [10.389, 5.257, 6.344], [1.648, 8.906, 10.988], [3.793, 6.082, 8.481], [9.36, 10.713, 11.472], [9.179, 3.539, 9.844], [3.789, 1.576, 11.787], [3.939, 5.173, 5.368], [8.042, 10.459, 7.858], [7.034, 8.044, 7.735], [0.086, 0.824, 7.795], [4.993, 6.322, 7.437], [9.786, 8.22, 6.23], [7.77, 4.099, 6.852], [8.082, 8.958, 9.982], [9.235, 4.966, 9.071], [5.348, 0.373, 9.656], [6.305, 4.276, 6.193], [5.329, 0.082, 6.474], [1.206, 2.706, 11.306], [7.97, 1.132, 6.747], [10.423, 5.112, 7.979], [3.23, 8.743, 11.254], [8.882, 10.354, 14.735], [10.169, 4.143, 19.504], [6.075, 7.664, 23.135], [10.094, 7.723, 19.526], [5.14, 0.601, 19.418], [5.05, 4.12, 19.52], [5.596, -0.507, 14.945], [3.108, 4.141, 15.711], [8.838, 2.413, 21.372], [2.118, 9.41, 22.761], [4.704, 0.661, 21.662], [0.552, 1.209, 14.776], [9.951, 4.163, 21.662], [6.034, 5.945, 18.965], [6.116, 5.907, 21.179], [4.4, 9.38, 17.498], [6.947, 4.484, 11.449], [2.236, 0.629, 19.176], [8.517, 7.659, 23.187], [3.265, 0.66, 23.186], [3.589, 5.911, 21.374], [5.501, 5.13, 14.396], [0.824, 7.662, 23.133], [2.038, 7.942, 18.816], [6.075, 4.16, 23.137], [0.867, 9.409, 21.176], [3.265, 4.16, 23.189], [2.117, 5.91, 22.761], [8.516, 0.66, 23.185], [7.37, 9.409, 22.762], [4.941, 7.547, 19.627], [2.118, 2.408, 22.761], [2.312, 2.409, 17.446], [0.866, 5.911, 21.175], [4.843, 2.323, 17.579], [0.8, 9.563, 19.025], [6.824, 7.2, 13.869], [3.588, 2.412, 21.373], [8.84, 9.41, 21.372], [8.837, 5.911, 21.371], [1.258, 6.024, 19.049], [9.962, 9.292, 17.456], [8.241, 7.902, 15.863], [1.84, 9.829, 16.946], [8.516, 4.162, 23.189], [6.116, 2.402, 21.179], [5.829, 9.195, 18.968], [0.865, 2.402, 21.177], [6.55, 6.234, 15.765], [8.007, 5.875, 18.726], [7.368, 2.409, 22.763], [8.598, 7.804, 17.931], [7.261, 9.114, 14.4], [3.527, 0.7, 17.605], [3.699, 4.097, 17.67], [0.921, 2.433, 19.038], [4.703, 4.162, 21.665], [6.122, 2.433, 19.069], [3.265, 7.66, 23.187], [6.116, 9.408, 21.179], [3.48, 1.129, 15.536], [9.954, 0.661, 21.66], [7.368, 5.91, 22.763], [3.588, 9.41, 21.372], [0.825, 4.162, 23.131], [4.703, 7.662, 21.662], [6.076, 0.662, 23.135], [0.824, 0.661, 23.133], [2.19, 4.149, 19.163], [3.052, 7.83, 16.973], [5.604, 5.012, 17.214], [9.954, 7.661, 21.66], [10.46, 2.954, 17.156], [3.438, 5.803, 14.511], [8.466, 5.253, 15.895], [0.88, 7.487, 10.854], [2.363, 7.1, 13.335], [4.373, 3.062, 11.493], [10.177, 6.097, 12.98], [7.764, 2.998, 18.325], [10.611, 10.009, 15.765], [9.077, 4.398, 17.731], [6.446, 7.474, 17.62], [1.442, 2.82, 15.644], [7.727, 9.347, 18.784], [10.392, 2.746, 12.212], [1.88, 6.686, 15.784], [6.046, 5.831, 12.511], [3.192, 6.043, 17.987], [10.408, 6.173, 14.998], [9.46, 1.234, 13.176], [10.208, 0.786, 19.517], [5.418, 7.12, 11.197], [7.711, 2.777, 10.96], [4.487, 7.083, 15.685], [0.52, 8.436, 14.64]]}, "run_times": ["melt and quench of 2 cells with the learned potential PET-MAD, 64 runs (168 atoms): 4,384 to 7,392 s each on 4 vCPUs (AMD EPYC).", "r²SCAN relaxation, 128 runs (168 atoms): 112 to 1,447 s each on 16 vCPUs (AMD EPYC, Intel Xeon).", "HSE06 single point, 4 runs (168 atoms): 461 to 690 s each on 16 vCPUs (AMD EPYC, Intel Xeon)."]}